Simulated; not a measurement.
{"material": "amorphous C₆₁B₁₉H₁₂N₈ at 2.647 g/cm³", "family": "covalent amorphous films", "design": {"base": "C", "second": "N", "second_percent": 8, "third": "B", "third_percent": 19, "fourth": "H", "fourth_percent": 12, "packing": 85}, "nominal_atomic_percent": {"B": 19.0, "C": 61.0, "H": 12.0, "N": 8.0}, "method": "Learned potentials (NEPs) cooled 6 melts of about 109 atoms (starting temperature 4000 K) at 8.8 to 140 K/ps, at the design's density. Of several coolings of each, the amorphous one of lowest energy was annealed by the learned potential PET-MAD. The amorphous ones were 5 from NEP89. r²SCAN+rVV10 then relaxed each glass's atoms at 0 K. Springs hindered gas molecules from forming while it was hot, and where there is Si they also hinder any O from bonding to C or H. The density is an input. So fast a quench leaves far more dangling bonds than a real film has, and the composition may really crystallise or unmix. VASP then calculated the cells in r²SCAN+rVV10 at one k-point, without spin. A cell counts as relaxed if no force is over 0.15 eV/Å. A learned potential proposes how the ions follow a strain or a field, and directions in which it slides are pinned. That can leave one cell's modulus a fifth too high. The moduli are Voigt's averages, an upper bound. Neighbours are counted within 0.4 Å of the sum of their covalent radii but not across four-membered rings, and their means are over the atoms other than hydrogen. The mean bond length averages each kind of bond's median, and leaves out bonds to hydrogen. The formation energy is from the elements' crystals and molecules, whose runs had their own cutoff and k-meshes, with no correction. The electrons' responses are plain r²SCAN's. The spectrum is of independent electrons on a finer mesh, with the empty bands raised by HSE06's shift. The index is at 633 nm, from ε∞ in a finite field, with that spectrum's dispersion. A defect's absorption can pull a cell's index below √ε∞.", "check_against_measurements": {"summary": "Against measurements on deposited films, at their measured densities, this method's mean error, and its root-mean-square error in a change, were: Young's modulus 15% high and 31% (9 cases, and 4 with no value); index 31% high and 76% (10 cases, and 7 with no value); dielectric constant κ 4% low and 23% (13 cases, and 1 with no value). Over amorphous materials of all sorts, they were 1% high and 2% for 50 bond lengths, and 1% high and 13% for 53 coordination numbers. The index did no better than predicting no change. No formation energy or thermal conductivity was compared.", "properties": {"Young's modulus": {"bar": "missed, with an error in a change of 31%, against a bar of 22% and 143% for predicting no change", "least_change_taken_as_resolved": "37%"}, "dielectric constant κ": {"bar": "missed, with an error in a change of 23%, against a bar of 15% and 40% for predicting no change", "least_change_taken_as_resolved": "27%"}, "mean bond length": {"bar": "missed, with an error in a change of 2.7% among films, against a bar of 2% and 22% for predicting no change", "least_change_taken_as_resolved": "4%"}, "mean coordination number": {"bar": "missed, with an error in a change of 13% (15% among films), against a bar of 10% and 69% for predicting no change", "least_change_taken_as_resolved": "17%"}}, "failed": {"refractive index": "an error in a change of 76%, against a bar of 3.5% and 18% for predicting no change"}}, "caution": "Some of these results are doubtful; see the notes after them.", "density_g_per_cm3": {"mean": 2.647, "standard_error": 0.0, "cells": 5}, "youngs_modulus_gpa": {"mean": 382.924, "standard_error": 11.376, "cells": 5}, "mean_coordination": {"mean": 3.475, "standard_error": 0.019, "cells": 5}, "mean_bond_length_angstrom": {"mean": 1.51, "standard_error": 0.004, "cells": 5}, "formation_energy_ev_per_atom": {"mean": 0.245, "standard_error": 0.015, "cells": 5}, "pressure_gpa": {"mean": 13.346, "standard_error": 1.763, "cells": 5}, "reuss_lower_bound_on_youngs_modulus_gpa": 344.676, "neighbours": {"B": {"B": {"number": 0.136, "median_distance_angstrom": 1.992}, "C": {"number": 2.155, "median_distance_angstrom": 1.584}, "H": {"number": 0.049, "median_distance_angstrom": 1.26}, "N": {"number": 1.068, "median_distance_angstrom": 1.453}}, "C": {"B": {"number": 0.671, "median_distance_angstrom": 1.584}, "C": {"number": 2.64, "median_distance_angstrom": 1.483}, "H": {"number": 0.154, "median_distance_angstrom": 1.094}, "N": {"number": 0.063, "median_distance_angstrom": 1.434}}, "H": {"B": {"number": 0.077, "median_distance_angstrom": 1.26}, "C": {"number": 0.785, "median_distance_angstrom": 1.094}, "N": {"number": 0.169, "median_distance_angstrom": 1.015}}, "N": {"B": {"number": 2.5, "median_distance_angstrom": 1.453}, "C": {"number": 0.477, "median_distance_angstrom": 1.434}, "H": {"number": 0.25, "median_distance_angstrom": 1.015}}}, "notes_on_the_results": {"remarks": ["1 of the 6 melts ended with crystallites or stacked layers, and is left out.", "Cell 1 gave no response to a field. Its gap in r²SCAN is under 0.25 eV, which is too narrow for a finite field.", "Cell 3 gave no response to a field. Its ε∞ was very uneven or far too large, as a level in the gap can make it, and is left out.", "Cell 4 gave no response to a field. Its gap in r²SCAN is under 0.25 eV, which is too narrow for a finite field.", "HSE06's highest filled and lowest empty levels at Γ, which may be a defect's, lie 0.81, 1.02, 0.83 eV apart in the cells. It puts the six levels on each side of the gap 0.64 eV further apart, on average, than r²SCAN does."]}, "run_times": ["melt and quenches on learned NEPs in LAMMPS, and an anneal on PET-MAD-S 1.6, 6 runs (107 to 112 atoms): 5,753 to 8,659 s each on 4 vCPUs (AMD EPYC).", "r²SCAN+rVV10 relaxation in VASP, 5 runs (107 to 112 atoms): 379 to 882 s each on 16 vCPUs (AMD EPYC).", "r²SCAN response to a field in VASP, with no result, 2 runs: 38 to 42 s each on 16 vCPUs (AMD EPYC, Intel Xeon).", "r²SCAN+rVV10 elastic constants in VASP, 5 runs (107 to 112 atoms): 420 to 1,364 s each on 16 vCPUs (AMD EPYC, Intel Xeon).", "HSE06 levels in VASP, 3 runs (107 to 108 atoms): 66 to 112 s each on 16 vCPUs (AMD EPYC).", "r²SCAN optical spectrum in VASP, 3 runs (107 to 108 atoms): 232 to 399 s each on 16 vCPUs (AMD EPYC).", "r²SCAN response to a field in VASP (107 atoms): 1,896 s on 16 vCPUs (AMD EPYC).", "r²SCAN+rVV10 force constants in VASP (107 atoms): 573 s on 16 vCPUs (AMD EPYC)."]}